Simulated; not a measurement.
{"formula": "Ag2GeS3", "space_group": "Cmc2_1", "property": "relaxed structure and ground state", "method": {"name": "OFR2", "program": "VASP 6.6.1", "in_general": "The crystal is relaxed with density functional theory in VASP, a plane-wave PAW code, using OFR2, a meta-GGA functional that takes the density's Laplacian in place of the orbitals' kinetic energy, with spin. DFT starts from a learned potential's guess (PET-MAD or PET-OMat) where that lies near the starting structure, and from the starting structure too where the guess goes far. A few collinear magnetic orders are tried wherever a moment survives, and the relaxation keeps the starting symmetry unless such an order lowers it. All this is at 0 K, for perfectly ordered crystals, without zero-point energy, spin–orbit coupling, a Hubbard U or long-range dispersion forces. VASP gives the energies, forces and stresses, and our own optimiser moves the atoms and the cell, with the stress corrected for the finite cutoff. In our tests 14 of 17 magnets with up to four atoms gave a result, for 4 to 38 core-hours each, and most larger ones hadn't after three hours on 16 CPUs. Its stress missed its energy's slope by enough to move the volumes of elemental H, Mn and Fe by 4 to 5%, and its forces on Zr were noisy by up to 0.08 eV/Å. Two elements that it doesn't take here converged in it to energies that seem too low by over 0.1 eV per atom, and a compound could do the same.", "caveats": ["In our tests this functional took one or more elements, which it isn't run on, to energies that seem too low by over 0.1 eV per atom. A compound could do the same."]}, "structure": {"cell": {"a": 11.68, "b": 6.98, "c": 6.442}, "sites": [["Ag", "8b", 0.1526, 0.148, 0], ["Ge", "4a", 0, 0.3393, 0.467], ["S", "4a", 0, 0.3574, 0.8312], ["S", "8b", 0.159, 0.1935, 0.3849]], "relaxed_in": "OFR2", "starting_structure": "a calculated one from the Materials Project", "before_relaxation": {"space_group": "Cmc2_1", "cell": {"a": 11.824, "b": 7.03, "c": 6.446}, "sites": [["Ag", "8b", 0.1554, 0.1498, 0], ["Ge", "4a", 0, 0.3392, 0.4721], ["S", "4a", 0, 0.3598, 0.8358], ["S", "8b", 0.1563, 0.1938, 0.3896]]}}, "values": {"volume_Å3_per_atom": 21.88, "density_g_per_cm3": 4.86, "formation_energy_eV_per_atom": -0.24, "band_gap_eV": 0.58, "least_direct_gap_eV": 0.77, "magnetic_order": "none"}, "notes_on_the_results": {"notes": ["Relaxed Ag₂GeS₃: space group Cmc2_1, 12 atoms in the primitive cell, 21.88 Å³ per atom, 4.86 g/cm³", "Neighbours: Ag has 4 S (2 at 2.50, 1 at 2.55 and 1 at 2.57 Å) [AgS₄ tetrahedron, angles 102 to 116°]. Ge has 4 S (2 at 2.18, 1 at 2.29 and 1 at 2.35 Å) [GeS₄ tetrahedron, angles 105 to 117°]. S1 has 2 Ge at 2.29 and 2.35 Å and 2 Ag at 2.55 Å. S2 has 1 Ge at 2.18 Å and 3 Ag (2 at 2.50 and 1 at 2.57 Å). The shortest Ag–Ag distance is 3.56 Å, Ag–Ge 3.74 Å and Ge–Ge 3.92 Å.", "Formation energy: −0.240 eV per atom, from fcc Ag (space group Fm-3m), Ge (space group Fd-3m) and orthorhombic S₈ (space group Fddd).", "Magnetism: no moments survive from a start with parallel spins.", "Band gap (OFR2): 0.58 eV, indirect, from a point near k = (1, 0.17, 0) to Γ. The least direct gap is 0.77 eV, at Γ. Here k is in the reciprocal axes of the conventional cell."]}, "run_times": {"this_calculation": ["VASP, OFR2 single point (12 atoms, 3×3×3 k-mesh, spin-polarised, light settings): 3.5 min on 4 vCPUs (AMD EPYC).", "VASP, OFR2 single point, 2 runs (12 atoms): 2.5 min (96 k-points) and 3.6 min (128 k-points) on 16 vCPUs (AMD EPYC).", "The learned potential PET-OMat, finite-difference Hessian to precondition DFT's relaxation (12 atoms): 9 s on 4 vCPUs (Intel Xeon).", "VASP, OFR2 relaxation (12 atoms, 36 k-points, 4 steps): 4.0 min on 16 vCPUs (Intel Xeon).", "VASP, OFR2 single point with band energies (12 atoms, 96 k-points, bands at 107 k-points): 4.9 min on 16 vCPUs (Intel Xeon).", "Together these used 4.3 vCPU-hours."]}}